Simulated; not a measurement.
{"formula": "La6IrPd3", "space_group": "P2_1/c", "property": "orbital make-up of the electronic states", "method": {"name": "r²SCAN, with Löwdin's projections of the states", "program": "our DFT code", "known_error": "In our tests on 61 crystals, our DFT code and VASP agreed within 0.05 eV on a centre and 1 point on a share nine times in ten, but another choice of orbitals often changes a share by 10 to 60% of itself, and typically moves a centre by 0.1 eV, or by 0.3 for an early metal's d and 0.7 for a metal's p."}, "notes": ["Our DFT code projects the states on free atoms' orbitals, made orthogonal by Löwdin's method, and our own script averages over energy, so counts and shares are approximate.", "A shell's centre is the mean energy of the middle 80% of its filled states, over all its element's atoms, and its marks are the means around their 10% and 90% points. Its count includes its share of the bonds, so a formally empty shell has one too.", "Energies are from the Fermi level, and states are counted down to −12 eV, or −17 for La 5d. A shell may have gaps between its marks, so its centre is a mean and needn't be a level. Weight in a distant band can pull a mark far out, and the centre too.", "Densities of states are of both spins, and are converged to about 5%, except beside narrow peaks and in dips. Those at the Fermi level are averaged over about 0.1 eV, so beside a steep edge they take in its tail.", "The rest of the states lies in shells that aren't named, such as most elements' outer s, or in no orbital, as between the atoms. Most metals' empty p shells aren't projected on, so their neighbours' counts and shares take in part of that weight.", "The d shell of La is wide enough to take in part of the neighbours' states, so its weight in the filled states and at the Fermi level can be too high.", "The f shell of La is empty in the free atom, so its count is mixed in from other states, and its weight in the filled states and at the Fermi level depends much on the projection.", "These states are calculated without spin–orbit coupling, which would split Ir 5d."], "structure": {"cell": {"a": 7.132, "b": 7.786, "c": 12.913, "beta": 122.22}, "sites": [["La", "4e", 0.0856, 0.0602, 0.2437], ["La", "4e", 0.2556, 0.6842, 0.0849], ["La", "4e", 0.3923, 0.1752, 0.0727], ["Ir", "2a", 0, 0, 0], ["Pd", "2d", 0.5, 0, 0.5], ["Pd", "4e", 0.3093, 0.1078, 0.762]], "relaxed_in": "r²SCAN", "starting_structure": "a calculated one from the Alexandria database"}, "values": {"filled_shells": {"La 5d": {"electrons_per_atom": 2.0, "centre_eV": -2.01, "lower_mark_eV": -3.9, "upper_mark_eV": -0.3}, "La 4f": {"electrons_per_atom": 0.2, "centre_eV": -2.3, "lower_mark_eV": -3.8, "upper_mark_eV": -0.2}, "Ir 5d": {"electrons_per_atom": 7.9, "centre_eV": -3.09, "lower_mark_eV": -3.7, "upper_mark_eV": -2.5}, "Pd 4d": {"electrons_per_atom": 9.2, "centre_eV": -3.53, "lower_mark_eV": -4.1, "upper_mark_eV": -3.0}}, "states_at_the_fermi_level_per_eV_per_atom": 0.85, "mean_states_per_eV_per_atom_in_ranges_from_the_fermi_level": {"−1.5 to 0 eV": 0.59, "−0.3 to 0 eV": 0.69, "0 to 0.3 eV": 1.15, "0 to 1.5 eV": 1.46}, "shares_at_the_fermi_level_percent": {"La 5d": 74, "La 4f": 7, "Pd 4d": 3, "Ir 5d": 1, "the rest": 15}, "states_at_the_fermi_level_per_eV_per_atom_of_its_element": {"La 5d": 1.04, "La 4f": 0.096, "Ir 5d": 0.12, "Pd 4d": 0.089}}, "ground_state": {"method": "r²SCAN", "program": "our DFT code", "energy_above_hull_meV_per_atom": 53, "magnetic_order": "none"}, "notes_on_the_results": {"notes": ["Within 1.5 eV of the Fermi level the density of states, per eV and atom and averaged over about 0.1 eV, is highest (1.98) at the upper end of that range. Within 1.5 eV of the Fermi level it is lowest (0.24) at the lower end of that range."]}, "run_times": {"this_property": ["Our DFT code, r²SCAN single point with density of states (20 atoms, 100 k-points, 486-point k-mesh for the density of states): 3.7 min on 16 vCPUs (Intel Xeon)."]}}